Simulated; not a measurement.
{"formula": "SmAlO3", "space_group": "Pnma", "property": "the electronic and static permittivities, Born charges and optical vibrations at Γ", "method": {"name": "the dielectric response, starting from the crystal as relaxed in HSEsol", "program": "our DFT code", "run_in": "HSEsol", "by_quantity": ["birefringence: HSEsol, of the electrons alone, at long wavelengths; in size", "refractive index: HSEsol, of the electrons alone, at long wavelengths"], "in_general": "Perturbation theory gives the electronic permittivity and, except in most magnets, the Born charges. Where it can't take the ground state's functional, another stands in. Harmonic vibrations give the ions' part. Against measurements, r²SCAN's electronic permittivity was typically 5% off (HSE06's 2%), at worst 31% high or 66% low, and the top frequency 3%. Across 120 crystals, r²SCAN's static permittivity was typically 4% off below 20, and 21% above. Our DFT code gives the electrons' response and force constants. A repeat uses VASP. Our own scripts take slopes where runs give only forces or Berry phases, impose symmetry and sum rules, find the modes, and apply Gonze and Lee's formulas.", "caveats": ["Our DFT code calculated the response to a field and the vibrations at Γ by perturbation theory in HSEsol, for the relaxed crystal. The force constants come from a coarser k-mesh than usual, and are corrected by the change that r²SCAN shows between the two. The field's k-mesh was a little too coarse. So the response is corrected by two thirds of the change that r²SCAN shows from that mesh to a converged one, since HSE06's electronic permittivity changed by about that share in our tests.", "Our PAW files hold the 4f electrons of Sm in the core, as those of a trivalent ion, so its 4f moments and levels are left out unless a method treats that shell by name."]}, "values": {"electronic_permittivity": 3.96, "static_permittivity": 17.9, "refractive_index": 1.99, "birefringence": 0.034, "lowest_optical_vibration_at_Γ_in_cm⁻¹": 89, "highest_vibration_at_Γ_without_the_longitudinal_shift_in_cm⁻¹": 777, "highest_vibration_at_Γ_with_the_longitudinal_shift_in_cm⁻¹": 777}, "structure": {"cell": {"a": 5.254, "b": 7.405, "c": 5.239}, "sites": [["Sm", "4c", 0.0318, 0.25, 0.4924], ["Al", "4a", 0, 0, 0], ["O", "4c", 0.489, 0.25, 0.5683], ["O", "8d", 0.2213, 0.5366, 0.722]], "relaxed_in": "HSEsol", "starting_structure": "a measured one from the Crystallography Open Database"}, "notes_on_the_results": {"notes": ["Our DFT code calculated the response to a field and the vibrations at Γ by perturbation theory in HSEsol, for the relaxed crystal. The force constants come from a coarser k-mesh than usual, and are corrected by the change that r²SCAN shows between the two. The field's k-mesh was a little too coarse. So the response is corrected by two thirds of the change that r²SCAN shows from that mesh to a converged one, since HSE06's electronic permittivity changed by about that share in our tests. Uncorrected, its mean is 3.95.", "Electronic permittivity ε∞, with the ions held: 3.96 along a, 3.89 along b and 4.03 along c, with a mean of 3.96. Well below the gap and above the vibrations, the mean gives a refractive index of 1.990, and the birefringence is 0.034.", "Born charges in e, as means over directions: Sm +4.06, Al +2.96, O1 −2.34 (principal values −2.51, −2.36 and −2.13), O2 −2.34.", "Static permittivity, with the ions free and the cell held: 19.3 along a, 17.1 along b and 17.4 along c, with a mean of 17.9. Of the 13.9 that the ions add to the mean, 3.29 comes from the vibration at 204 cm⁻¹ (kinetic energy 49% O, 35% Sm and 16% Al), 2.91 from that at 211 cm⁻¹ (51% O, 32% Sm and 17% Al) and 2.79 from that at 220 cm⁻¹ (49% O, 32% Sm and 19% Al). The lowest vibration that adds 0.1 or more is at 141 cm⁻¹ (90% Sm), and adds 0.32. The polar vibrations' mean frequency, weighted by what each adds and taken over inverse squares, is 241 cm⁻¹.", "Optical vibrations at Γ, without the longitudinal shift, run from 89 to 777 cm⁻¹, and number 57. The lowest one's kinetic energy is 89% Sm and 11% O, and the highest one's 100% O. With the field that a long polar wave brings, the highest frequency in any direction is 777 cm⁻¹."]}, "run_times": {"this_calculation": ["Our DFT code, HSEsol DFPT Γ-point phonons with their ground state (20 atoms, 24 k-points): 12 min on 16 vCPUs (AMD EPYC).", "Our DFT code, r²SCAN DFPT Γ-point phonons with their ground state, 2 runs (20 atoms): 48 s (24 k-points) and 3.7 min (54 k-points) on 16 vCPUs (AMD EPYC).", "Our DFT code, HSEsol single point (20 atoms, 18 k-points): 19 s on 16 vCPUs (AMD EPYC).", "Our DFT code, HSEsol DFPT permittivity and Born charges with their ground state (20 atoms, 18 k-points): 3.1 min on 16 vCPUs (AMD EPYC).", "Our DFT code, r²SCAN DFPT permittivity and Born charges with their ground state (20 atoms, 18 k-points): 46 s on 4 vCPUs (AMD EPYC).", "Our DFT code, r²SCAN DFPT permittivity and Born charges with their ground state (20 atoms, 54 k-points): 76 s on 16 vCPUs (Intel Xeon).", "Together these used 5.7 vCPU-hours."]}}